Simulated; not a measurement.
{"formula": "Se2O3F2", "space_group": "P-1", "property": "relaxed structure and formation energy", "method": {"name": "r²SCAN+rVV10", "program": "dft", "known_error": "On crystals of molecules or chains in our tests, it missed measured formation enthalpies by 0.07 eV per atom and volumes by 3% on average. Its competing phases and elements may have used any of our builds. Put on one zero, their energies agreed within 0.13 meV per atom in nine of ten, but about one magnetic run in fifty ended in another state."}, "notes": ["A learned potential took the relaxation's first steps, and DFT finished it. No distortion of lower symmetry was looked for, except any that an order of spins or orbitals brings, so the crystal may be unstable against one.", "The hull is built from a list of measured and predicted phases of these elements, in the same method. Most of those were relaxed by a learned potential and then loosely by DFT, which in a few left the potential's cell as it was.", "The cohesive energy is relative to free atoms, and not to free molecules.", "A label such as Se1 counts that element's sites, in the structure's order.", "Our list of phases has no other structure of this formula, so none was compared.", "In a crystal of molecules, the gap in r²SCAN+rVV10 was typically 35 to 45% narrower than by G₀W₀ in our tests."], "structure": {"cell": {"a": 5.115, "b": 6.32, "c": 6.883, "alpha": 100.21, "beta": 112.59, "gamma": 89.96}, "sites": [["Se", "2i", 0.0268, 0.3776, 0.1992], ["Se", "2i", 0.3768, 0.9742, 0.7422], ["O", "2i", 0.0386, 0.8564, 0.6977], ["O", "2i", 0.1722, 0.6903, 0.0526], ["O", "2i", 0.389, 0.1579, 0.0958], ["F", "2i", 0.2035, 0.4612, 0.7086], ["F", "2i", 0.3785, 0.8107, 0.5032]], "relaxed_in": "r²SCAN+rVV10", "before_relaxation": {"source": "a guess, made by putting other elements into another crystal's structure, and relaxing or resizing it with learned potentials", "space_group": "P-1", "cell": {"a": 5.347, "b": 6.402, "c": 7.108, "alpha": 100.49, "beta": 110.66, "gamma": 91.63}, "sites": [["Se", "2i", 0.0099, 0.373, 0.1933], ["Se", "2i", 0.3896, 0.9664, 0.7413], ["O", "2i", 0.0619, 0.8539, 0.7041], ["O", "2i", 0.1827, 0.6866, 0.045], ["O", "2i", 0.3958, 0.1589, 0.1054], ["F", "2i", 0.1869, 0.4583, 0.7007], ["F", "2i", 0.3808, 0.8073, 0.5034]]}}, "values": {"formation_energy_eV_per_atom": -1.143, "energy_above_hull_meV_per_atom": 20, "cohesive_energy_eV_per_atom": 3.39, "band_gap_eV": 4.13, "gap_is_direct": false, "least_direct_gap_eV": 4.25, "density_g_per_cm3": 4.02, "volume_Å3_per_atom": 14.4, "magnetic_order": "none", "dimensions_of_bonding": 0, "is_polar": false, "nearest_neighbours_Å": {"Se–O": 1.61, "Se–F": 1.78}, "neighbours": {"Se1": "2 O at 1.61 and 1.83 Å and 1 F at 1.78 Å [SeO₂F trigonal pyramid]", "Se2": "2 O at 1.64 and 1.78 Å and 1 F at 1.78 Å [SeO₂F trigonal pyramid]", "O1": "2 Se at 1.78 and 1.83 Å (126° apart)", "O2 and O3": "1 Se at 1.61 to 1.64 Å", "F1 and F2": "1 Se at 1.78 Å"}, "lowest_mixture_of_other_formulas": [{"formula": "SeOF2", "space_group": "Pca2_1", "share_of_atoms": 0.571, "formation_energy_eV_per_atom": -1.471, "structure_is_from": "the Materials Project"}, {"formula": "SeO2", "space_group": "P4_2/mbc", "share_of_atoms": 0.429, "formation_energy_eV_per_atom": -0.753, "structure_is_from": "the Materials Project"}], "energy_above_that_mixture_meV_per_atom": 20}, "notes_on_the_results": {"notes": ["Through its 2 O and 1 F, each Se shares a corner with 1 Se (Se–O–Se 126°).", "The strongest bonds, judged by their lengths, form separate Se₂O₃F₂ groups, and the shortest contact between those is Se–O at 2.48 Å.", "The formation energy is relative to trigonal Se, O₂ molecules and F₂ molecules.", "No moments survive from a start with parallel spins.", "The band gap is indirect, from Γ to a point near k = (0.42, 0.28, −0.42). The least direct gap lies at a point near k = (−0.38, 0.19, 0.49). Here k is in the reciprocal axes of the conventional cell."]}, "run_times": {"relaxation_and_ground_state": ["The learned potential PET-MAD, first guess at the structure, which DFT may not use (14 atoms): 21 s on 4 vCPUs (AMD EPYC).", "r²SCAN+rVV10 single point (14 atoms, 48 k-points, spin-polarised): 8 s on 16 vCPUs (Intel Xeon).", "r²SCAN+rVV10 relaxation, 2 runs (14 atoms): 18 s (180 k-points, 2 steps) and 26 s (48 k-points, 14 steps) on 16 vCPUs (Intel Xeon).", "r²SCAN+rVV10 single point with band energies, 2 runs (14 atoms, 48 k-points): 6 s (bands at 61 k-points) and 12 s (bands at 179 k-points) on 16 vCPUs (Intel Xeon).", "Together these used 20 vCPU-minutes."]}}